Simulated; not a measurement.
{"formula": "CuWO4", "space_group": "P-1", "property": "the gap and the moments in HISS, a hybrid with two range separations", "method": {"name": "a middle-range hybrid, starting from the crystal as relaxed in r²SCAN", "program": "dft", "run_in": "HISS", "in_general": "HISS has exact exchange only at middle range (Lucero et al., 2012). Spin–orbit coupling and zero-point motion are left out. Allowing for those, in our tests it usually beat HSE06 in main-group semiconductors above 1.5 eV (tetrahedral ones mostly within 0.3), copper and silver halides, and wide-gap ionic crystals, though there it stays too narrow. Narrower gaps were too wide, and transition-metal oxides' by up to 3 eV. The DFT code gives the levels and the moments, and our own scripts find the band edges among them.", "caveats": ["The authors of HISS fitted its three parameters partly to the band gaps of a small set of solids, and this crystal may have been among them."]}, "notes": ["The DFT code calculated the crystal as relaxed in r²SCAN, with no atom moved and in its magnetic order, in HISS, which has exact exchange only at middle range, on PBE: at most 36%, where two electrons are 0.8 Å apart, and none where they meet or are far apart."], "structure": {"cell": {"a": 4.72, "b": 4.874, "c": 5.874, "alpha": 87.78, "beta": 82.03, "gamma": 86.96}, "sites": [["Cu", "2i", 0.0065, 0.2476, 0.3447], ["W", "2i", 0.4779, 0.2551, 0.8279], ["O", "2i", 0.2348, 0.9036, 0.3806], ["O", "2i", 0.2491, 0.4297, 0.649], ["O", "2i", 0.2832, 0.9485, 0.911], ["O", "2i", 0.2858, 0.4289, 0.1206]], "relaxed_in": "r²SCAN", "starting_structure": "a measured one from the Crystallography Open Database"}, "values": {"band_gap_by_HISS_in_eV": 4.46, "excess_of_the_least_direct_gap_over_the_band_gap_by_HISS_in_eV": 0.08}, "notes_on_the_results": {"notes": ["Band gap (HISS): 4.46 eV, indirect. The least direct gap is 4.54 eV. That is in the zone of the magnetic cell, which is twice as large as the crystal's primitive cell and folds its bands. r²SCAN's own gap is 1.28 eV, and its least direct gap is 1.30 eV.", "Moments in HISS: Cu 0.80 (0.68 before) μB, with a net moment of 0.00 μB per formula unit."]}, "run_times": {"this_calculation": ["HISS single point with band energies (24 atoms, 32 k-points, bands at 5 k-points, spin-polarised): 8.6 min on 16 vCPUs (Intel Xeon)."]}}